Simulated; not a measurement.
{"formula": "Ag4AuIn", "space_group": "C2/m", "property": "relaxed structure and formation energy", "method": {"name": "r²SCAN", "program": "dft", "known_error": "On alloys and other crystals with few anions or none in our tests, it missed measured formation enthalpies by 0.05 eV per atom and volumes by 1.5% on average. Its competing phases and elements may have used any of our builds. Put on one zero, their energies agreed within 0.13 meV per atom in nine of ten, but about one magnetic run in fifty ended in another state."}, "notes": ["A learned potential took the relaxation's first steps, and DFT finished it. No distortion of lower symmetry was looked for, except any that an order of spins or orbitals brings, so the crystal may be unstable against one.", "The values with spin–orbit coupling rest on a further run, with no atom moved. All the others leave it out.", "The hull is built from a list of measured and predicted phases of these elements, in the same method. Most of those were relaxed by a learned potential and then loosely by DFT, which in a few left the potential's cell as it was.", "In our tests the cohesive energies of 22 transition metals missed by 0.4 eV per atom on average, and a compound carries its elements' errors in proportion.", "The states at the Fermi level are averaged over about 0.1 eV.", "A label such as Ag1 counts that element's sites, in the structure's order.", "The formation energy is relative to fcc Ag, fcc Au and tetragonal In.", "Our list of phases has no other structure of this formula, so none was compared."], "values": {"formation_energy_eV_per_atom": -0.077, "energy_above_hull_meV_per_atom": 23, "cohesive_energy_eV_per_atom": 2.96, "band_gap_eV": 0.0, "states_at_fermi_level_per_eV_per_atom": 0.28, "unenhanced_sommerfeld_coefficient_mJ_per_K2_per_mol_of_atoms": 0.65, "density_g_per_cm3": 11.44, "volume_Å3_per_atom": 17.98, "magnetic_order": "none", "formation_energy_with_spin_orbit_eV_per_atom": -0.077, "band_gap_with_spin_orbit_eV": 0.0, "states_at_fermi_level_with_spin_orbit_per_eV_per_atom": 0.28, "dimensions_of_bonding": 3, "is_polar": false, "nearest_neighbours_Å": {"Ag–Ag": 2.87, "Au–In": 2.9}, "neighbours": {"Ag1": "7 Ag at 2.87 to 2.95 Å, 3 Au (1 at 2.92 and 2 at 2.96 Å) and 2 In at 2.96 Å [cuboctahedron]", "Ag2": "7 Ag at 2.87 to 2.96 Å, 3 In (1 at 2.92 and 2 at 2.97 Å) and 2 Au at 2.94 Å [cuboctahedron]", "Au": "2 In at 2.90 Å and 10 Ag (2 at 2.92, 4 at 2.94 and 4 at 2.96 Å) [cuboctahedron]", "In": "2 Au at 2.90 Å and 10 Ag (2 at 2.92, 4 at 2.96 and 4 at 2.97 Å) [cuboctahedron]"}, "lowest_mixture_of_other_formulas": [{"formula": "Ag8Au", "space_group": "I4/mmm", "share_of_atoms": 0.75, "formation_energy_eV_per_atom": -0.03, "structure_is_from": "Alexandria"}, {"formula": "AuIn2", "space_group": "Fm-3m", "share_of_atoms": 0.25, "formation_energy_eV_per_atom": -0.312, "structure_is_from": "the Materials Project"}], "energy_above_that_mixture_meV_per_atom": 23}, "structure": {"cell": {"a": 9.265, "b": 4.243, "c": 5.798, "beta": 108.75}, "sites": [["Ag", "4i", 0.3324, 0, 0.1645], ["Ag", "4i", 0.3329, 0, 0.6693], ["Au", "2a", 0, 0, 0], ["In", "2c", 0, 0, 0.5]], "relaxed_in": "r²SCAN", "before_relaxation": {"source": "a calculated one from the Alexandria database", "space_group": "C2/m", "cell": {"a": 9.406, "b": 4.287, "c": 5.848, "beta": 108.82}, "sites": [["Ag", "4i", 0.3331, 0, 0.1642], ["Ag", "4i", 0.3327, 0, 0.67], ["Au", "2a", 0, 0, 0], ["In", "2c", 0, 0, 0.5]]}}, "notes_on_the_results": {"notes": ["The relaxed crystal is itself among the listed phases, one from Alexandria.", "No lower state came from starting with parallel spins."]}, "run_times": {"relaxation_and_ground_state": ["The learned potential PET-MAD, first guess at the structure, which DFT may not use (6 atoms): 11 s on 4 vCPUs (AMD EPYC).", "r²SCAN single point, 4 runs (6 atoms): from 9 s (100 k-points, spin-polarised) to 15 s (288 k-points, spin-polarised, light settings) on 4 vCPUs (AMD EPYC), summing to 47 s.", "r²SCAN single point (6 atoms, 972 k-points): 7 s on 16 vCPUs (AMD EPYC).", "r²SCAN relaxation, 2 runs (6 atoms): 12 s (405 k-points, 7 steps) and 15 s (972 k-points, 4 steps) on 16 vCPUs (AMD EPYC).", "r²SCAN single point with band energies (6 atoms, 480 k-points, bands at 543 k-points): 12 s on 16 vCPUs (AMD EPYC).", "r²SCAN single point with density of states (6 atoms, 240 k-points, 1,920-point k-mesh for the density of states): 9 s on 16 vCPUs (AMD EPYC).", "r²SCAN+SOC single point with density of states (6 atoms, 240 k-points, 1,920-point k-mesh for the density of states): 35 s on 16 vCPUs (AMD EPYC).", "Together these used 28 vCPU-minutes."]}}